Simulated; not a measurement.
{"formula": "Cs2HgAlBr5", "space_group": "I4mm", "property": "refractive index and optical absorption", "method": {"name": "r²SCAN+rVV10 by independent particles, moved to HSE06's gap, without excitons, local fields, phonons or spin–orbit coupling", "program": "dft", "known_error": "In our tests on 54 crystals with direct gaps over 1.2 eV, it missed the refractive index measured below the gap by 3% on average, while Abbe numbers were about a quarter too high, and absorption near the edge was often only half the measured."}, "notes": ["The onsets share the error of HSE06's gap. In our tests on 150 semiconductors to which it gave 1 to 4 eV, HSE06 missed the measured gap by 0.3 eV on average, and was up to about 1 eV too narrow in ionic ones.", "Coordinates of k are in the reciprocal axes of the conventional cell.", "The remaining notes are on the crystal's structure and ground state.", "The gap of a halide in r²SCAN+rVV10 is typically 25 to 35% too narrow, by our tests.", "With spin–orbit coupling a gap in r²SCAN+rVV10 is usually too narrow, so it needn't be nearer the real one than the gap without."], "caution": "Some of these results are doubtful; see the notes after them.", "values": {"refractive_index_at_long_wavelengths": 1.92, "electronic_permittivity": 3.68, "refractive_index_at_589_nm": 1.98, "refractive_index_at_589_nm_by_polarisation": {"across c": 1.98, "along c": 1.96}, "birefringence_at_long_wavelengths": 0.019, "birefringence_at_589_nm": 0.019, "abbe_number": 20, "onset_of_direct_absorption_at_1_per_μm_eV": 4.01, "onset_above_band_gap_eV": 0.08, "onset_of_direct_absorption_at_10_per_μm_eV": 4.17, "direct_absorption_at_589_nm_per_μm": 0, "efficiency_of_an_ideal_solar_cell_0.5_μm_thick_by_direct_absorption_percent": 0.0}, "structure": {"cell": {"a": 7.787, "c": 9.994}, "sites": [["Cs", "4b", 0, 0.5, 0], ["Hg", "2a", 0, 0, 0.0641], ["Al", "2a", 0, 0, 0.7072], ["Br", "2a", 0, 0, 0.4724], ["Br", "8c", 0.22, 0.22, 0.7543]], "relaxed_in": "r²SCAN+rVV10", "starting_structure": "a calculated one from the Alexandria database"}, "ground_state": {"method": "r²SCAN+rVV10", "program": "dft", "energy_above_hull_meV_per_atom": 44, "magnetic_order": "none"}, "notes_on_the_results": {"notes": ["Every transition is moved up by 0.28 eV, which makes the least direct gap 4.01 eV, as in HSE06. The band gap in HSE06 is 3.94 eV, and without phonons nothing is absorbed between the two.", "The transition across r²SCAN+rVV10's least direct gap, at the zone-boundary point k = (0, 0, 1), is allowed: its Kane energy 2|p|²/m is 2.27 eV, as a mean over polarisations (0.00 across c and 6.8 along c).", "The polarisations' onsets lie close together: their spread, from where one reaches 1 per μm to where all do, is 0.01 eV.", "Up to 11 eV, the mean ε₂, smoothed by 0.1 eV, has peaks of 2.4 at 4.4 eV, 2.3 at 5.1 eV, 2.5 at 5.7 eV and 4.8 at 7.9 eV.", "Spin–orbit coupling, which is left out, narrows the least direct gap by 0.13 eV, and may move the onsets by as much."]}, "run_times": {"this_property": ["HSE06 single point with band energies (9 atoms, 16 k-points, bands at 3 k-points): 21 s on 16 vCPUs (Intel Xeon).", "r²SCAN+rVV10 single point with independent-particle optics (9 atoms, 75 k-points, 91 bands, k·p interpolation between the k-points): 58 s on 4 vCPUs (Intel Xeon).", "r²SCAN+rVV10 single point with independent-particle optics (9 atoms, 75 k-points, 1 k-point for the optics, 25 empty bands): 36 s on 4 vCPUs (Intel Xeon).", "Together these used 12 vCPU-minutes."]}}